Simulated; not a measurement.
{"property": "hyperfine couplings of a paramagnetic defect, as ESR and ENDOR would see them", "host": "α-Al₂O₃", "formula": "Al2O3", "defect": "Mn on a site of Al", "symbol": "Mn_Al", "charge": 0, "spin_S": "2", "method": "Every coupling is calculated by DFT, and not measured, in the plane-wave PAW program VASP 6.6.1 (a patched build), with the tensors as in Szász, Hornos, Marsman and Gali (Phys. Rev. B 88, 075202). Each is under its method's name: the screened hybrid HSE06; DD-PBE0, an unscreened hybrid with a share of 1/ε∞ = 0.322 of exact exchange (with ε∞ from r²SCAN in our DFT code); the meta-GGA r²SCAN; or the GGA PBEsol. With less exact exchange a trapped carrier tends to spread further. The cell has 190 sites, on r²SCAN's lattice from our DFT code, with the Γ point alone, a cutoff of 400 eV and the PAW files Al_GW, Mn_pv and O. The starting structure and the spin came from an earlier search over sites, shapes and spins, in r²SCAN and HSE06 in our DFT code. That state was first relaxed more tightly in HSE06 in that program. HSE06 relaxed it at that spin, aiming at forces under 0.05 eV/Å. Each method was then made self-consistent at that one structure and spin, from HSE06's orbitals. The contact term includes VASP's perturbative term for the core's polarisation at Mn and O, which VASP finds with a GGA's potential in every method. It leaves out the frozen core's polarisation at Al. No zero-field splitting is given, since this method can't give one for spins on heavier atoms or on separate anions. The calculation is scalar-relativistic, with no spin–orbit coupling, and so has no g shift and no orbital term. It has no vibrations either. Nuclear spins, moments and abundances are from EasySpin's table, after Stone (IAEA INDC(NDS)-0658 and 0650).", "lab_check": "For transition-metal guests' own nuclei, the method missed its check against 28 measured couplings: HSE06's median error in a coupling's size was 39%, with 8 within 30%. DD-PBE0's was 39%, r²SCAN's 51% and PBEsol's 48%. Even the 16 d³ and d⁵ ions of V to Fe, which have little orbital moment, were all too small in size in HSE06, by 30 to 57%. The 5 d⁷ and d⁸ ions of Co, Ni and Cu, whose orbital term is left out, were all too large, by 15 to 216%. For nuclei other than transition-metal guests' own, the method passed its check against 73 measured couplings of 45 centres: HSE06's median error in a coupling's size was 7%, with 65 within 30%. DD-PBE0's was 7%, r²SCAN's 10% and PBEsol's 19%. HSE06's median error in 16 measured quadrupole couplings' sizes was 8%, and 58 of 71 centres had the point group of their source's model. Signs weren't checked, and many of the measured values were read from abstracts or from others' tables. Another 8 measured centres have no finished calculation.", "known_error": "In tests in HSE06 on a few centres, the largest coupling of the atom with the most spin changed by up to 7% in a cell twice as large (5 centres, in SiC, AlN, Si₃N₄ and HfO₂), by up to 3% with a higher cutoff and finer grids (9 centres), and by under 1% when relaxed further (10). In the first two of those tests, weaker couplings changed by up to 11% and 6%. All of those were at the Γ point. For five more centres in smaller cells of InGaZnO₄, In₂O₃ and ZnO, three of them at a mean-value point, the higher cutoff and finer grids changed none by over 4%. In narrower gaps the spin reaches further, and the errors are larger: for Se⁺ in Si, in PBEsol, 512 sites on a mesh changed the nearest Si's coupling by about 20%, and a weaker one by over a factor of two. Each PAW file was tested on a few small radicals or free ions, against all-electron X2C in PySCF in the same functional, with the coupling's operator by our own code. Each isotope below has VASP's error in a for the worst test with s-like spin, and for the worst with pure p or d spin, whose a comes from polarisation alone, where there was such a test. Those errors are percentages of the all-electron HSE06 value, and a positive one lies on the side away from zero. With p or d spin, much of r²SCAN's and PBEsol's difference from HSE06 in a is this error in the core's treatment, so b and the atoms' spins compare the functionals more fairly. The field gradients weren't tested in that way. Quadrupole couplings of B, Zn, Ga, Ge and In may be somewhat off. Searching 47 defects again, with three times the random moves, found a state that was over 0.1 eV lower at 5 of their 154 stable charges (3%), all in oxides.", "definitions": "Couplings are for H = S·A·I, with the state's whole spin S, and include the sign of the isotope's magnetic moment. The isotropic part a is the contact term. The axial part b is half of the dipolar principal value of largest size, so an axial tensor has a + 2b along its axis and a − b across it. At g = 2, 28.0 MHz splits a line by 1 mT. Vzz is the electric field gradient's principal value of largest size, and η is |Vxx − Vyy|/|Vzz|. In the methods other than HSE06, b and Vzz are from the principal values whose axes lie nearest to HSE06's. An atom's spin is the net spin, in electrons, of all the space that is nearer to it than to any other atom, so a vacancy's is shared among its neighbours. The parts by angular momentum are those within its PAW sphere, which misses much of a diffuse orbital and can take in some of a neighbour's. Places are in Å from the defect's middle. They and the axes are in the Cartesian frame of the primitive cell below. A small v is a vacancy.", "notes": ["Spin lies in the d shell of Mn. Except in high-spin d⁵ and octahedral d³, the missing orbital term can change its couplings by up to a factor of three, or even their sign.", "The quadrupole coupling of Al may be somewhat too small, through its PAW file.", "The energy changes little in HSE06 as the spin is shared otherwise among its atoms, so a real centre may share it otherwise, or show an average."], "structure_in_HSE06": {"in_words": "One Mn lies on a 6-fold site of Al, with 6 O at 1.90 to 2.12 Å.", "atoms_as_element_x_y_z_spin": ["Mn 0.00 0.00 0.00 3.73", "O 0.76 1.52 0.85 0.03", "O 0.96 -1.41 0.84 0.03", "O -0.74 -1.27 -1.33 0.00", "O -0.71 1.28 -1.34 0.00", "O -1.80 -0.13 0.88 0.09", "O 1.55 -0.03 -1.45 0.07"]}, "spin_on_all_atoms_by_element": {"HSE06": {"Al": 0.03, "Mn": 3.73, "O": 0.24}, "DD-PBE0": {"Al": 0.02, "Mn": 3.75, "O": 0.23}, "r²SCAN": {"Al": 0.03, "Mn": 3.69, "O": 0.28}, "PBEsol": {"Al": 0.04, "Mn": 3.58, "O": 0.37}}, "isotopes": {"⁵⁵Mn": {"I": "5/2", "γ/2π_MHz/T": 10.529, "Q_barn": 0.33, "natural_abundance_percent": 100.0, "tests_on_radicals": {"with pure d spin": {"all_electron_a_in_HSE06_MHz": -291, "VASP's_error_percent": {"HSE06": -9, "r²SCAN": 13, "PBEsol": 0}}}}, "¹⁷O": {"I": "5/2", "γ/2π_MHz/T": -5.774, "Q_barn": -0.0256, "natural_abundance_percent": 0.038, "tests_on_radicals": {"with s-like spin": {"all_electron_a_in_HSE06_MHz": -275, "VASP's_error_percent": {"HSE06": 3, "r²SCAN": 15, "PBEsol": 6}}, "with pure p spin": {"all_electron_a_in_HSE06_MHz": -58.8, "VASP's_error_percent": {"HSE06": 5, "r²SCAN": 69, "PBEsol": 19}}, "VASP's_error_in_b_in_HSE06_percent": 2}}, "²⁷Al": {"I": "5/2", "γ/2π_MHz/T": 11.103, "Q_barn": 0.1466, "natural_abundance_percent": 100.0, "tests_on_radicals": {"with s-like spin": {"all_electron_a_in_HSE06_MHz": 640, "VASP's_error_percent": {"HSE06": -1, "r²SCAN": -5, "PBEsol": 0}}, "with pure p spin": {"all_electron_a_in_HSE06_MHz": -118, "VASP's_error_percent": {"HSE06": 4, "r²SCAN": 11, "PBEsol": -4}}, "VASP's_error_in_b_in_HSE06_percent": 0}}}, "about_the_shells": "No symmetry was imposed on the runs. The approximate point group has those of the crystal's operations that keep the nearby atoms within 0.07 Å (0.2 Å in a flexible network, if its bonds match), and the main spins and their couplings within 15%, in HSE06 or on a mesh if one was run. Spins and tensors are averaged over it, since the supercell and its k-point often have less symmetry than the defect. Where they split like nuclei by more than that, the group found is too low. A shell is the nuclei of one element that lie about as far from the defect's middle and whose principal values match within about 5% of the largest, by symmetry or by chance. Its values are their mean, and its place, neighbours and axis are those of one of them. Only the defect's own atoms, those with the most spin and the most strongly coupled are given, and none that lies nearly as close to the defect's image in the next cell. The values are for one frozen structure, whose spin can be gathered on fewer atoms than ESR finds. A real centre that hops or tunnels between like distortions shows their average, and one on another of the host's sites may differ.", "approximate_point_group": "C1", "shells": [{"nucleus": "⁵⁵Mn", "count": 1, "role": "the defect's own and the one with the most spin in HSE06", "place_Å": "0.00 0.00 0.00", "neighbours": "6 O at 1.90 to 2.12 Å", "spin_on_each_atom": {"HSE06": 3.731, "DD-PBE0": 3.753, "r²SCAN": 3.687, "PBEsol": 3.583}, "spin_in_its_sphere_in_HSE06": {"s": 0.019, "p": 0.03, "d": 3.675}, "isotropic_a_MHz": {"HSE06": -135, "DD-PBE0": -141, "r²SCAN": -114, "PBEsol": -118}, "core's_part_of_a_in_HSE06_MHz": -239, "axial_b_MHz": {"HSE06": 33.4, "DD-PBE0": 34.1, "r²SCAN": 32.0, "PBEsol": 31.4}, "principal_values_in_HSE06_MHz": [-171, -166, -68.1], "axis_of_b_in_HSE06": "0.80 0.04 -0.59", "quadrupole_coupling_eQVzz/h_MHz": {"HSE06": -78.5, "DD-PBE0": -81.3, "r²SCAN": -72.5, "PBEsol": -69.7}, "η_in_HSE06": 0.13}, {"nucleus": "¹⁷O", "count": 1, "place_Å": "-1.80 -0.13 0.88", "from_the_nearest_atom_with_the_most_spin_Å": 2.01, "neighbours": "3 Al at 1.82 to 1.93 Å and 1 Mn at 2.01 Å", "spin_on_each_atom": {"HSE06": 0.094, "DD-PBE0": 0.09, "r²SCAN": 0.105, "PBEsol": 0.117}, "spin_in_its_sphere_in_HSE06": {"s": 0.007, "p": 0.064}, "isotropic_a_MHz": {"HSE06": -14.7, "DD-PBE0": -14.7, "r²SCAN": -17.0, "PBEsol": -14.4}, "core's_part_of_a_in_HSE06_MHz": 2.67, "axial_b_MHz": {"HSE06": -2.56, "DD-PBE0": -2.54, "r²SCAN": -2.73, "PBEsol": -2.56}, "principal_values_in_HSE06_MHz": [-19.8, -12.4, -11.8], "axis_of_b_in_HSE06": "0.92 0.06 -0.38", "quadrupole_coupling_eQVzz/h_MHz": {"HSE06": 2.18, "DD-PBE0": 2.19, "r²SCAN": 2.08, "PBEsol": 2.04}, "η_in_HSE06": 0.65}, {"nucleus": "¹⁷O", "count": 1, "place_Å": "1.55 -0.03 -1.45", "from_the_nearest_atom_with_the_most_spin_Å": 2.12, "neighbours": "3 Al at 1.82 to 1.94 Å and 1 Mn at 2.12 Å", "spin_on_each_atom": {"HSE06": 0.075, "DD-PBE0": 0.071, "r²SCAN": 0.082, "PBEsol": 0.091}, "spin_in_its_sphere_in_HSE06": {"s": 0.006, "p": 0.054}, "isotropic_a_MHz": {"HSE06": -13.5, "DD-PBE0": -13.4, "r²SCAN": -15.5, "PBEsol": -14.2}, "core's_part_of_a_in_HSE06_MHz": 2.25, "axial_b_MHz": {"HSE06": -3.07, "DD-PBE0": -3.02, "r²SCAN": -3.27, "PBEsol": -3.26}, "principal_values_in_HSE06_MHz": [-19.7, -10.6, -10.3], "axis_of_b_in_HSE06": "0.71 -0.07 -0.70", "quadrupole_coupling_eQVzz/h_MHz": {"HSE06": 2.61, "DD-PBE0": 2.62, "r²SCAN": 2.46, "PBEsol": 2.4}, "η_in_HSE06": 0.59}, {"nucleus": "²⁷Al", "count": 1, "place_Å": "0.01 2.77 -0.49", "from_the_nearest_atom_with_the_most_spin_Å": 2.81, "neighbours": "6 O at 1.85 to 1.97 Å", "spin_on_each_atom": {"HSE06": 0.002, "DD-PBE0": 0.002, "r²SCAN": 0.002, "PBEsol": 0.003}, "spin_in_its_sphere_in_HSE06": {"s": 0.001}, "isotropic_a_MHz": {"HSE06": 2.59, "DD-PBE0": 2.42, "r²SCAN": 2.82, "PBEsol": 3.49}, "axial_b_MHz": {"HSE06": 0.92, "DD-PBE0": 0.92, "r²SCAN": 0.92, "PBEsol": 0.92}, "principal_values_in_HSE06_MHz": [4.44, 1.69, 1.65], "axis_of_b_in_HSE06": "0.00 0.98 -0.17", "quadrupole_coupling_eQVzz/h_MHz": {"HSE06": 1.91, "DD-PBE0": 1.94, "r²SCAN": 1.8, "PBEsol": 1.77}, "η_in_HSE06": 0.28}, {"nucleus": "¹⁷O", "count": 1, "place_Å": "-0.71 1.28 -1.34", "from_the_nearest_atom_with_the_most_spin_Å": 1.98, "neighbours": "3 Al at 1.86 to 1.99 Å and 1 Mn at 1.98 Å", "spin_on_each_atom": {"HSE06": 0.004, "DD-PBE0": 0.003, "r²SCAN": 0.008, "PBEsol": 0.018}, "spin_in_its_sphere_in_HSE06": {"p": -0.01}, "isotropic_a_MHz": {"HSE06": -2.06, "DD-PBE0": -1.75, "r²SCAN": -3.35, "PBEsol": -2.97}, "core's_part_of_a_in_HSE06_MHz": -0.34, "axial_b_MHz": {"HSE06": 0.8, "DD-PBE0": 0.78, "r²SCAN": 0.79, "PBEsol": 0.72}, "principal_values_in_HSE06_MHz": [-3.52, -2.2, -0.47], "quadrupole_coupling_eQVzz/h_MHz": {"HSE06": 2.46, "DD-PBE0": 2.46, "r²SCAN": 2.35, "PBEsol": 2.34}, "η_in_HSE06": 0.67}, {"nucleus": "²⁷Al", "count": 1, "place_Å": "-2.40 -1.38 -0.47", "from_the_nearest_atom_with_the_most_spin_Å": 2.81, "neighbours": "6 O at 1.86 to 1.97 Å", "spin_on_each_atom": {"HSE06": 0.001, "DD-PBE0": 0.0, "r²SCAN": 0.001, "PBEsol": 0.002}, "spin_in_its_sphere_in_HSE06": {"s": 0.001}, "isotropic_a_MHz": {"HSE06": 1.7, "DD-PBE0": 1.55, "r²SCAN": 1.86, "PBEsol": 2.53}, "axial_b_MHz": {"HSE06": 0.89, "DD-PBE0": 0.89, "r²SCAN": 0.88, "PBEsol": 0.89}, "principal_values_in_HSE06_MHz": [3.48, 0.83, 0.79], "axis_of_b_in_HSE06": "0.85 0.49 0.17", "quadrupole_coupling_eQVzz/h_MHz": {"HSE06": 2.15, "DD-PBE0": 2.17, "r²SCAN": 2.06, "PBEsol": 2.04}, "η_in_HSE06": 0.96}, {"nucleus": "¹⁷O", "count": 1, "place_Å": "0.96 -1.41 0.84", "from_the_nearest_atom_with_the_most_spin_Å": 1.9, "neighbours": "3 Al at 1.86 to 1.99 Å and 1 Mn at 1.90 Å", "spin_on_each_atom": {"HSE06": 0.029, "DD-PBE0": 0.025, "r²SCAN": 0.036, "PBEsol": 0.052}, "spin_in_its_sphere_in_HSE06": {"p": 0.005}, "isotropic_a_MHz": {"HSE06": -1.57, "DD-PBE0": -1.35, "r²SCAN": -3.34, "PBEsol": -1.93}, "core's_part_of_a_in_HSE06_MHz": 0.35, "axial_b_MHz": {"HSE06": 1.3, "DD-PBE0": 1.27, "r²SCAN": 1.33, "PBEsol": 1.32}, "principal_values_in_HSE06_MHz": [-3.47, -2.29, 1.04], "axis_of_b_in_HSE06": "-0.54 0.84 -0.06", "quadrupole_coupling_eQVzz/h_MHz": {"HSE06": 2.7, "DD-PBE0": 2.69, "r²SCAN": 2.6, "PBEsol": 2.5}, "η_in_HSE06": 0.8}, {"nucleus": "²⁷Al", "count": 1, "place_Å": "2.41 1.37 1.69", "from_the_nearest_atom_with_the_most_spin_Å": 3.24, "neighbours": "6 O at 1.85 to 1.98 Å", "spin_on_each_atom": {"HSE06": 0.003, "DD-PBE0": 0.003, "r²SCAN": 0.003, "PBEsol": 0.004}, "spin_in_its_sphere_in_HSE06": {"s": 0.001, "p": 0.001, "d": 0.001}, "isotropic_a_MHz": {"HSE06": 2.13, "DD-PBE0": 1.99, "r²SCAN": 2.41, "PBEsol": 2.9}, "axial_b_MHz": {"HSE06": 0.67, "DD-PBE0": 0.66, "r²SCAN": 0.67, "PBEsol": 0.69}, "principal_values_in_HSE06_MHz": [3.46, 1.5, 1.43], "axis_of_b_in_HSE06": "0.78 0.34 0.53", "quadrupole_coupling_eQVzz/h_MHz": {"HSE06": 1.89, "DD-PBE0": 1.92, "r²SCAN": 1.79, "PBEsol": 1.79}, "η_in_HSE06": 0.23}], "agreement_between_methods": {"about": "Each is against HSE06. The overlap is 1 − Σ|s − s′|/Σ(|s| + |s′|) over all atoms, and is 1 where their spins are the same. The counts and the mean are over the shells above that have a principal value of 5 MHz or more in HSE06, and the mean is of the changes' sizes, in the principal value whose axis lies nearest to that of HSE06's largest.", "DD-PBE0": {"overlap_of_the_atoms'_spins": 0.99, "shells_with_the_same_sign_of_a": "3 of 3", "same_strongest_shell": true, "mean_change_in_the_largest_principal_value_percent": 2}, "r²SCAN": {"overlap_of_the_atoms'_spins": 0.99, "shells_with_the_same_sign_of_a": "3 of 3", "same_strongest_shell": true, "mean_change_in_the_largest_principal_value_percent": 13}, "PBEsol": {"overlap_of_the_atoms'_spins": 0.96, "shells_with_the_same_sign_of_a": "3 of 3", "same_strongest_shell": true, "mean_change_in_the_largest_principal_value_percent": 6}}, "host_crystal": {"space_group": "R-3c", "primitive_cell_Å": ["-4.7596 0.0000 0.0000", "2.3798 -4.1219 0.0000", "-2.3798 1.3740 4.3321"], "supercell_matrix": [[-2, -3, -1], [0, 2, -1], [3, 0, -1]], "nearest_image_Å": 12.7}, "run_times": ["a rough start in PBEsol or PBEsol+U, an HSE06 relaxation, and the couplings in HSE06 and then in the three other methods, in VASP (190 atoms): 4,793 s on 16 vCPUs (AMD EPYC)."]}